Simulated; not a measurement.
{"formula": "Ti2NbGe", "space_group": "P4/mmm", "property": "Bader charges", "method": {"name": "r²SCAN, with Bader's analysis of the density", "program": "our DFT code", "known_error": "In our tests on over 100 crystals, our DFT code's and VASP's mean charges of an element differed by 0.01 e in the median, and by about 0.3 e at most, in perchlorates, where our DFT code's match a calculation with all the electrons."}, "notes": ["A Bader charge is not an oxidation state: in a salt it's usually smaller, and in an alloy it also counts how the atoms share the space.", "Our own script averages the atoms' charges, and gives any maximum of the density on a bond between two like atoms of a non-metal or metalloid to those atoms.", "Electrons between the atoms, as in an electride, count as an atom's unless the density has a maximum there."], "values": {"mean_charges_e": {"Ti": 0.96, "Nb": -0.51, "Ge": -1.4}, "mean_basin_volumes_Å3": {"Ti": 11.7, "Nb": 20.7, "Ge": 21.3}}, "structure": {"cell": {"a": 3.348, "c": 5.841}, "sites": [["Ti", "2g", 0, 0, 0.2582], ["Nb", "1c", 0.5, 0.5, 0], ["Ge", "1d", 0.5, 0.5, 0.5]], "relaxed_in": "r²SCAN", "starting_structure": "a calculated one from the Alexandria database"}, "ground_state": {"method": "r²SCAN", "program": "our DFT code", "energy_above_hull_meV_per_atom": 93, "magnetic_order": "none"}, "run_times": {"this_property": ["Our DFT code, r²SCAN single point with Bader charges (4 atoms, 3,136 k-points): 26 s on 4 vCPUs (Intel Xeon)."]}}